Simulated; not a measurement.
{"formula": "AgMgGaF6", "space_group": "P-31c", "property": "point defect", "of": {"defect": "Zn on Ga's site"}, "method": {"name": "r²SCAN supercell at one k-point, searched from several starting structures in PBEsol, corrected for its size, and set against HSE06's band edges", "program": "VASP 6.6.1, with our DFT code for the band edges and the permittivity, and pydefect 0.10.1 for the correction", "known_error": "Twenty-four acceptors' levels were 0.26 eV from measured ones on average, and mostly too deep; formation energies were 0.5 eV off for Schottky and Frenkel pairs, nearly all in halides, and a like calculation of neutral oxygen vacancies was 0.8 eV off."}, "notes": ["Charges from +1 to −1 were calculated, in a supercell of 72 atoms whose images lie 10.3 Å apart. There, at one mean-value k-point, away from Γ, VASP relaxed nine defect structures with PBEsol, and then, with r²SCAN, the best at each charge that the defect held. A relaxation stops, often at its first step in the second functional, once it is predicted to gain under 4 meV more in the first or 8 meV in the second, and that gain is counted. One that runs out of steps may have up to 50 meV left. The size correction (after Kumagai and Oba) uses a static permittivity of 5.6.", "Only the nearest neighbours are listed, so longer bonds may be left out.", "The remaining notes are on the crystal's structure and ground state.", "r²SCAN puts Cu's and Ag's filled d levels too high, so such a compound's gap is typically 1 to 2 eV too narrow, and can close."], "caution": "Some of these results are doubtful; see the notes after them.", "structure": {"cell": {"a": 5.202, "c": 10.284}, "sites": [["Ag", "2b", 0, 0, 0], ["Mg", "2c", "1/3", "2/3", 0.25], ["Ga", "2d", "2/3", "1/3", 0.25], ["F", "12i", 0.0132, 0.3806, 0.6482]], "relaxed_in": "r²SCAN", "starting_structure": "a calculated one from the Alexandria database"}, "values": {"stable_charges": null, "transition_levels": null, "formation_energy_with_fermi_level_at_valence_band_top_eV": null, "formation_energy_with_fermi_level_in_mid_gap_eV": null}, "ground_state": {"method": "r²SCAN", "program": "our DFT code", "energy_above_hull_meV_per_atom": 28, "magnetic_order": "none"}, "notes_on_the_results": {"notes": ["The band edges are HSE06's, by our DFT code, 4.6 eV apart. Aligned by the mean electrostatic potential, HSE06's valence-band top lies 1.13 eV below r²SCAN's, and its conduction-band bottom 0.55 eV above r²SCAN's, whose gap is 2.88 eV with the supercell's settings. Unless it is said below, a deep level stays put while those edges move, so its depth changes by that edge's shift.", "The defect's levels aren't settled, since at a charge of +1 a run didn't finish or didn't settle.", "The study goes on without counting those runs of the defect, so none of the numbers below is settled. As the Fermi level rises through the gap, the defect's charge goes from 0 to −1. (0/−1) lies 2.20 eV above the valence-band top and 2.36 eV below the conduction-band bottom: its hole traps itself on a single Ag (one with 6 F neighbours). That comes from the closed shell's own orbital, counted from the band edge, which avoids the self-interaction that spreads such a carrier. This level moves with that edge, so HSE06's shift is no part of its depth.", "At a charge of −1, it has 6 F at 2.02 Å, where Ga had 6 F at 1.90 Å. At a charge of 0 the defect has the trapped hole. 84% of its orbital is on one Ag, with 7% on one F nearby. The Ag's 6 bonds to F, of 2.34 to 2.53 Å, shorten by between 0.07 and 0.28 Å.", "Formation energy, not settled: −0.61 eV with the Fermi level in mid-gap (−0.52 eV at the valence-band top and −2.89 eV at the conduction-band bottom), under the conditions of growth that favour the defect most, with chemical potentials, counted from the elements at 0 K, of −4.81 eV for Zn and −7.17 eV for Ga, in equilibrium with solid GaF₃ from the Materials Project, solid MgF₂ from the Materials Project, solid Ag₂MgGaF₇ (structure by analogy), solid AgF₂ from the Materials Project and solid ZnF₂ from the Materials Project. Where the energy is below zero, the defect would form until it had moved the Fermi level. These energies put the crystal 28 meV per atom above its competing phases of other formulas, which is within the functional's error, so it is taken as level with them, which narrows the chemical potentials' range or fixes them.", "At a charge of 0 the defect can capture an electron from the conduction-band bottom, which frees 2.36 eV. Its luminescence isn't settled, since its levels aren't, so these numbers are only for information. The atoms then move, by 3.4 amu^½ Å in mass-weighted distance, and give 1.38 eV to phonons, so the emission peaks at 0.98 eV. Of that relaxation, 0.43 eV is the correction for the cell's size, mostly for the ions' polarisation beyond it. The motion and its forces are only those within the cell. By the forces that set off that motion, the phonons' mean energy is 53 meV, and so the Huang–Rhys factor is 26. That makes the band 0.64 eV wide at half its height in the cold, and 0.73 eV at 300 K. The two states' parabolas cross 0.17 eV up, which is the classical barrier to capture without light. Any error in HSE06's gap passes into these energies.", "At a charge of +1 at least one starting structure didn't settle, or rearranged the whole cell, and is left out."]}, "run_times": {"this_property": ["Our DFT code, r²SCAN single point, 2 runs (18 atoms): 8 s (48 k-points) and 14 s (196 k-points) on 4 vCPUs (AMD EPYC).", "Our DFT code, HSE06 single point with band energies (18 atoms, 48 k-points, bands at 2 k-points): 78 s on 16 vCPUs (Intel Xeon).", "Our DFT code, r²SCAN single point with band energies (18 atoms, 108 k-points, bands at 4 k-points): 12 s on 4 vCPUs (AMD EPYC).", "Our DFT code, r²SCAN DFPT Γ-point phonons, permittivity and Born charges with their ground state (18 atoms, 75 k-points, further k-points of its own for the field's response): 42 s on 16 vCPUs (AMD EPYC).", "pydefect, finite-size charge corrections, 13 runs: 2 to 3 s each on 4 vCPUs, summing to 28 s.", "Its runs, timed or not, include those on the perfect crystal, and any on an element, but not those behind its hull of competing phases."]}}